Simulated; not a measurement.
{"material": "amorphous La₀.₇Si₀.₃O₁N₀.₄₃ on GaN", "family": "amorphous insulators on GaN and silicon carbide", "design": {"channel": "GaN", "host": "La", "guest": "Si", "share": 0.3, "nitrogen": 0.3}, "what": "one periodic stack of amorphous La₀.₇Si₀.₃O₁N₀.₄₃ and GaN(0001), with two interfaces", "formula": "Ga120La31H18N141O50Si13", "method": "Quenched from the melt with the learned potential PET-MAD, and partly relaxed in r²SCAN with the channel's inner planes held. The barriers use this stack's line-up, HSE06 edges for the channel, and dielectric-dependent PBE0 edges for the vibrating glass. The channel is two mirrored halves, whose backs are capped with hydrogen and face each other across a gap.", "check_against_measurements": {"summary": "Barriers for holes were compared with 18 photoemission values from three groups, mostly of simple oxides on GaN. A change of insulator within one group's values was 0.63 eV off, against 1.03 eV for predicting no change, but among the metal oxides alone it was hardly better than predicting no change. Barriers for electrons failed the same check (1.6 eV off, no better than no change), and oxynitrides, the interface's own dipole and the other properties are unchecked.", "properties": {"barrier for holes": {"bar": "missed, with an error in a change of 0.63 eV, where 0.5 was allowed and predicting no change gives 1.03", "least_change_taken_as_resolved": "0.65 eV"}}, "failed": {"barrier for electrons": "an error in a change of 1.63 eV, against a bar of 0.50 and 1.60 for predicting no change"}}, "known_limit": "Against 12 measured cases on GaN and SiC, ten of this method's conduction edges were within about 0.8 eV, as often high as low. MgO's was about 3 eV too low, and that of an oxide of Al and Ti 1.5 eV too high. So a change in the barrier for electrons between insulators was no better than predicting none.", "caveats": ["By our own rule, a cell is partly crystallised if its cations' strongest Bragg peak is over half a perfect crystal's. Glassy ones have 0.15 to 0.4 of it, and some lie between.", "The hybrid's gaps of these glasses can miss those of real films by about 2 eV either way. Silica's is 9.9 eV against a measured 8.9 (Afanas'ev and Stesmans, 2000), and MgO's barriers on GaN are 2.3 eV for holes and 0.1 for electrons, against a measured 1.2 and 2.8 (Supardan and colleagues, 2019)."], "against_photoemission": "This very pair wasn't compared. In the check's La₂O₃ on GaN, the barrier for holes is 0.97 eV below one group's measured value. Nitrogen moves the valence edge, and this design may miss by another amount.", "quench_ps": 13.8, "partly_crystallised": false, "strongest_bragg_peak_of_the_cations": 0.215, "barriers_ev": {"electrons": 2.449, "holes": -1.514}, "r2scan_gap_at_one_k_point_ev": 0.256, "largest_force_left_ev_angstrom": 0.573, "structure_from_learned_potential": {"lattice_angstrom": [[9.567, 5.524, 0.0], [-9.567, 5.524, 0.0], [0.0, 0.0, 48.318]], "sites_fractional": [["Ga", 0.9911, 0.5012, 0.5847], ["Ga", 0.1653, 0.836, 0.5713], ["Ga", 0.9986, 0.0033, 0.5832], ["Ga", 0.1732, 0.3352, 0.5829], ["Ga", 0.3351, 0.6645, 0.5801], ["Ga", 0.3321, 0.1706, 0.5784], ["Ga", 0.5038, 0.5007, 0.5821], ["Ga", 0.6644, 0.8322, 0.5785], ["Ga", 0.498, 0.9968, 0.5822], ["Ga", 0.6594, 0.329, 0.5816], ["Ga", 0.8314, 0.6667, 0.5785], ["Ga", 0.8341, 0.1688, 0.5725], ["N", 0.1631, 0.6651, 0.5685], ["N", 0.3349, 0.0026, 0.5671], ["N", 0.161, 0.1651, 0.5674], ["N", 0.3346, 0.4994, 0.5674], ["N", 0.4984, 0.8335, 0.5671], ["N", 0.4999, 0.3339, 0.5662], ["N", 0.6652, 0.6667, 0.5664], ["N", 0.8325, 0.0004, 0.5665], ["N", 0.6637, 0.1641, 0.5673], ["N", 0.8287, 0.4971, 0.5679], ["N", 0.9983, 0.8368, 0.5667], ["N", 0.0038, 0.3394, 0.5701], ["Ga", 0.1663, 0.6638, 0.5264], ["Ga", 0.3362, 0.0029, 0.5257], ["Ga", 0.1653, 0.1664, 0.5272], ["Ga", 0.3343, 0.4993, 0.5272], ["Ga", 0.4998, 0.8335, 0.5267], ["Ga", 0.5008, 0.3347, 0.5266], ["Ga", 0.6651, 0.6654, 0.5264], ["Ga", 0.8335, 0.9982, 0.5258], ["Ga", 0.6643, 0.1667, 0.5262], ["Ga", 0.8326, 0.4989, 0.5273], ["Ga", 0.9974, 0.8341, 0.5257], ["Ga", 0.0037, 0.3368, 0.5269], ["N", 0.0, 0.5, 0.5137], ["N", 0.1667, 0.8333, 0.5137], ["N", 0.0, 0.0, 0.5137], ["N", 0.1667, 0.3333, 0.5137], ["N", 0.3333, 0.6667, 0.5137], ["N", 0.3333, 0.1667, 0.5137], ["N", 0.5, 0.5, 0.5137], ["N", 0.6667, 0.8333, 0.5137], ["N", 0.5, 0.0, 0.5137], ["N", 0.6667, 0.3333, 0.5137], ["N", 0.8333, 0.6667, 0.5137], ["N", 0.8333, 0.1667, 0.5137], ["Ga", 0.0, 0.5, 0.4732], ["Ga", 0.1667, 0.8333, 0.4732], ["Ga", 0.0, 0.0, 0.4732], ["Ga", 0.1667, 0.3333, 0.4732], ["Ga", 0.3333, 0.6667, 0.4732], ["Ga", 0.3333, 0.1667, 0.4732], ["Ga", 0.5, 0.5, 0.4732], ["Ga", 0.6667, 0.8333, 0.4732], ["Ga", 0.5, 0.0, 0.4732], ["Ga", 0.6667, 0.3333, 0.4732], ["Ga", 0.8333, 0.6667, 0.4732], ["Ga", 0.8333, 0.1667, 0.4732], ["N", 0.1667, 0.6667, 0.4599], ["N", 0.3333, 1.0, 0.4599], ["N", 0.1667, 0.1667, 0.4599], ["N", 0.3333, 0.5, 0.4599], ["N", 0.5, 0.8333, 0.4599], ["N", 0.5, 0.3333, 0.4599], ["N", 0.6667, 0.6667, 0.4599], ["N", 0.8333, 1.0, 0.4599], ["N", 0.6667, 0.1667, 0.4599], ["N", 0.8333, 0.5, 0.4599], ["N", 0.0, 0.8333, 0.4599], ["N", 1.0, 0.3333, 0.4599], ["Ga", 0.1667, 0.6667, 0.4194], ["Ga", 0.3333, 1.0, 0.4194], ["Ga", 0.1667, 0.1667, 0.4194], ["Ga", 0.3333, 0.5, 0.4194], ["Ga", 0.5, 0.8333, 0.4194], ["Ga", 0.5, 0.3333, 0.4194], ["Ga", 0.6667, 0.6667, 0.4194], ["Ga", 0.8333, 1.0, 0.4194], ["Ga", 0.6667, 0.1667, 0.4194], ["Ga", 0.8333, 0.5, 0.4194], ["Ga", 0.0, 0.8333, 0.4194], ["Ga", 1.0, 0.3333, 0.4194], ["N", 0.0, 0.5, 0.4062], ["N", 0.1667, 0.8333, 0.4062], ["N", 0.0, 0.0, 0.4062], ["N", 0.1667, 0.3333, 0.4062], ["N", 0.3333, 0.6667, 0.4062], ["N", 0.3333, 0.1667, 0.4062], ["N", 0.5, 0.5, 0.4062], ["N", 0.6667, 0.8333, 0.4062], ["N", 0.5, 0.0, 0.4062], ["N", 0.6667, 0.3333, 0.4062], ["N", 0.8333, 0.6667, 0.4062], ["N", 0.8333, 0.1667, 0.4062], ["Ga", 0.0, 0.5, 0.3657], ["Ga", 0.1667, 0.8333, 0.3657], ["Ga", 0.0, 0.0, 0.3657], ["Ga", 0.1667, 0.3333, 0.3657], ["Ga", 0.3333, 0.6667, 0.3657], ["Ga", 0.3333, 0.1667, 0.3657], ["Ga", 0.5, 0.5, 0.3657], ["Ga", 0.6667, 0.8333, 0.3657], ["Ga", 0.5, 0.0, 0.3657], ["Ga", 0.6667, 0.3333, 0.3657], ["Ga", 0.8333, 0.6667, 0.3657], ["Ga", 0.8333, 0.1667, 0.3657], ["N", 0.1667, 0.6667, 0.3524], ["N", 0.3333, 1.0, 0.3524], ["N", 0.1667, 0.1667, 0.3524], ["N", 0.3333, 0.5, 0.3524], ["N", 0.5, 0.8333, 0.3524], ["N", 0.5, 0.3333, 0.3524], ["N", 0.6667, 0.6667, 0.3524], ["N", 0.8333, 1.0, 0.3524], ["N", 0.6667, 0.1667, 0.3524], ["N", 0.8333, 0.5, 0.3524], ["N", 0.0, 0.8333, 0.3524], ["N", 1.0, 0.3333, 0.3524], ["H", 0.3333, 1.0, 0.3313], ["H", 0.1667, 0.1667, 0.3313], ["H", 0.3333, 0.5, 0.3313], ["H", 0.5, 0.8333, 0.3313], ["H", 0.6667, 0.6667, 0.3313], ["H", 0.6667, 0.1667, 0.3313], ["H", 0.8333, 0.5, 0.3313], ["H", 0.0, 0.8333, 0.3313], ["H", 1.0, 0.3333, 0.3313], ["Ga", 0.9979, 0.4911, 0.9991], ["Ga", 0.1615, 0.8324, 0.9987], ["Ga", 0.9961, 0.9965, 0.0066], ["Ga", 0.1701, 0.3314, 0.0035], ["Ga", 0.3343, 0.6646, 0.0074], ["Ga", 0.3339, 0.1648, 0.9941], ["Ga", 0.5153, 0.4989, 0.002], ["Ga", 0.6684, 0.8244, 0.996], ["Ga", 0.4929, 0.9949, 0.9955], ["Ga", 0.6671, 0.3527, 0.0024], ["Ga", 0.8133, 0.6515, 0.002], ["Ga", 0.8378, 0.1681, 0.9984], ["N", 0.1648, 0.6642, 0.0123], ["N", 0.3305, 0.9971, 0.0114], ["N", 0.1679, 0.1608, 0.0129], ["N", 0.3422, 0.4999, 0.0133], ["N", 0.5036, 0.8354, 0.0109], ["N", 0.4902, 0.323, 0.015], ["N", 0.6639, 0.6719, 0.0169], ["N", 0.8274, 0.997, 0.0122], ["N", 0.6654, 0.1711, 0.0083], ["N", 0.8413, 0.5015, 0.0152], ["N", 0.9894, 0.8242, 0.0126], ["N", 0.001, 0.3296, 0.0149], ["Ga", 0.1642, 0.6663, 0.0541], ["Ga", 0.3338, 0.0009, 0.0522], ["Ga", 0.1693, 0.1666, 0.0542], ["Ga", 0.3353, 0.499, 0.0549], ["Ga", 0.5035, 0.8364, 0.0534], ["Ga", 0.4979, 0.331, 0.0545], ["Ga", 0.6665, 0.6681, 0.0555], ["Ga", 0.8306, 0.9993, 0.0538], ["Ga", 0.6662, 0.1671, 0.0524], ["Ga", 0.8347, 0.5002, 0.0549], ["Ga", 0.9986, 0.8305, 0.0542], ["Ga", 0.9991, 0.3329, 0.0544], ["N", 0.0, 0.5, 0.067], ["N", 0.1667, 0.8333, 0.067], ["N", 0.0, 0.0, 0.067], ["N", 0.1667, 0.3333, 0.067], ["N", 0.3333, 0.6667, 0.067], ["N", 0.3333, 0.1667, 0.067], ["N", 0.5, 0.5, 0.067], ["N", 0.6667, 0.8333, 0.067], ["N", 0.5, 0.0, 0.067], ["N", 0.6667, 0.3333, 0.067], ["N", 0.8333, 0.6667, 0.067], ["N", 0.8333, 0.1667, 0.067], ["Ga", 0.0, 0.5, 0.1075], ["Ga", 0.1667, 0.8333, 0.1075], ["Ga", 0.0, 0.0, 0.1075], ["Ga", 0.1667, 0.3333, 0.1075], ["Ga", 0.3333, 0.6667, 0.1075], ["Ga", 0.3333, 0.1667, 0.1075], ["Ga", 0.5, 0.5, 0.1075], ["Ga", 0.6667, 0.8333, 0.1075], ["Ga", 0.5, 0.0, 0.1075], ["Ga", 0.6667, 0.3333, 0.1075], ["Ga", 0.8333, 0.6667, 0.1075], ["Ga", 0.8333, 0.1667, 0.1075], ["N", 0.1667, 0.6667, 0.1208], ["N", 0.3333, 1.0, 0.1208], ["N", 0.1667, 0.1667, 0.1208], ["N", 0.3333, 0.5, 0.1208], ["N", 0.5, 0.8333, 0.1208], ["N", 0.5, 0.3333, 0.1208], ["N", 0.6667, 0.6667, 0.1208], ["N", 0.8333, 1.0, 0.1208], ["N", 0.6667, 0.1667, 0.1208], ["N", 0.8333, 0.5, 0.1208], ["N", 0.0, 0.8333, 0.1208], ["N", 1.0, 0.3333, 0.1208], ["Ga", 0.1667, 0.6667, 0.1613], ["Ga", 0.3333, 1.0, 0.1613], ["Ga", 0.1667, 0.1667, 0.1613], ["Ga", 0.3333, 0.5, 0.1613], ["Ga", 0.5, 0.8333, 0.1613], ["Ga", 0.5, 0.3333, 0.1613], ["Ga", 0.6667, 0.6667, 0.1613], ["Ga", 0.8333, 1.0, 0.1613], ["Ga", 0.6667, 0.1667, 0.1613], ["Ga", 0.8333, 0.5, 0.1613], ["Ga", 0.0, 0.8333, 0.1613], ["Ga", 1.0, 0.3333, 0.1613], ["N", 0.0, 0.5, 0.1745], ["N", 0.1667, 0.8333, 0.1745], ["N", 0.0, 0.0, 0.1745], ["N", 0.1667, 0.3333, 0.1745], ["N", 0.3333, 0.6667, 0.1745], ["N", 0.3333, 0.1667, 0.1745], ["N", 0.5, 0.5, 0.1745], ["N", 0.6667, 0.8333, 0.1745], ["N", 0.5, 0.0, 0.1745], ["N", 0.6667, 0.3333, 0.1745], ["N", 0.8333, 0.6667, 0.1745], ["N", 0.8333, 0.1667, 0.1745], ["Ga", 0.0, 0.5, 0.215], ["Ga", 0.1667, 0.8333, 0.215], ["Ga", 0.0, 0.0, 0.215], ["Ga", 0.1667, 0.3333, 0.215], ["Ga", 0.3333, 0.6667, 0.215], ["Ga", 0.3333, 0.1667, 0.215], ["Ga", 0.5, 0.5, 0.215], ["Ga", 0.6667, 0.8333, 0.215], ["Ga", 0.5, 0.0, 0.215], ["Ga", 0.6667, 0.3333, 0.215], ["Ga", 0.8333, 0.6667, 0.215], ["Ga", 0.8333, 0.1667, 0.215], ["N", 0.1667, 0.6667, 0.2283], ["N", 0.3333, 1.0, 0.2283], ["N", 0.1667, 0.1667, 0.2283], ["N", 0.3333, 0.5, 0.2283], ["N", 0.5, 0.8333, 0.2283], ["N", 0.5, 0.3333, 0.2283], ["N", 0.6667, 0.6667, 0.2283], ["N", 0.8333, 1.0, 0.2283], ["N", 0.6667, 0.1667, 0.2283], ["N", 0.8333, 0.5, 0.2283], ["N", 0.0, 0.8333, 0.2283], ["N", 1.0, 0.3333, 0.2283], ["H", 0.3333, 1.0, 0.2494], ["H", 0.1667, 0.1667, 0.2494], ["H", 0.3333, 0.5, 0.2494], ["H", 0.5, 0.8333, 0.2494], ["H", 0.6667, 0.6667, 0.2494], ["H", 0.6667, 0.1667, 0.2494], ["H", 0.8333, 0.5, 0.2494], ["H", 0.0, 0.8333, 0.2494], ["H", 1.0, 0.3333, 0.2494], ["O", 0.9817, 0.5308, 0.6219], ["N", 0.1107, 0.047, 0.711], ["O", 0.9094, 0.1221, 0.678], ["O", 0.6793, 0.8284, 0.6173], ["O", 0.5525, 0.479, 0.7548], ["N", 0.5892, 0.8179, 0.8963], ["Si", 0.4405, 0.7926, 0.6972], ["La", 0.8175, 0.8734, 0.9134], ["N", 0.58, 0.9091, 0.6758], ["La", 0.4902, 0.665, 0.6495], ["O", 0.231, 0.7137, 0.7722], ["N", 0.3555, 0.1853, 0.9555], ["La", 0.9731, 0.6362, 0.9357], ["O", 0.3357, 0.1903, 0.6162], ["N", 0.9809, 0.4553, 0.9607], ["N", 0.9049, 0.4611, 0.7791], ["O", 0.6661, 0.2034, 0.7644], ["La", 0.59, 0.2177, 0.9409], ["O", 0.3854, 0.1082, 0.8046], ["La", 0.3115, 0.2721, 0.8079], ["Si", 0.5488, 0.6953, 0.8699], ["O", 0.864, 0.0634, 0.8837], ["O", 0.7692, 0.9895, 0.7339], ["La", 0.4336, 0.7444, 0.9296], ["Si", 0.7821, 0.6922, 0.8304], ["La", 0.0069, 0.0346, 0.851], ["O", 0.169, 0.3482, 0.9662], ["Si", 0.2591, 0.4869, 0.8562], ["O", 0.7784, 0.7794, 0.6612], ["N", 0.5299, 0.3243, 0.848], ["La", 0.1824, 0.7201, 0.6387], ["O", 0.4179, 0.2165, 0.9004], ["N", 0.483, 0.6626, 0.7023], ["Si", 0.647, 0.6205, 0.7736], ["O", 0.4857, 0.9829, 0.9564], ["O", 0.0002, 0.6511, 0.7136], ["O", 0.665, 0.2166, 0.6716], ["N", 0.4111, 0.8856, 0.7215], ["O", 0.3321, 0.6679, 0.6179], ["Si", 0.3563, 0.3393, 0.6315], ["La", 0.6779, 0.3513, 0.8117], ["La", 0.3855, 0.695, 0.8046], ["N", 0.3522, 0.3028, 0.6654], ["Si", 0.0233, 0.3308, 0.9527], ["O", 0.8862, 0.177, 0.9609], ["Si", 0.4075, 0.1866, 0.8661], ["O", 0.9388, 0.5349, 0.893], ["La", 0.1158, 0.7289, 0.868], ["O", 0.793, 0.7057, 0.7539], ["O", 0.2365, 0.7594, 0.9119], ["O", 0.0453, 0.8823, 0.8991], ["O", 0.0794, 0.1664, 0.8115], ["O", 0.2155, 0.2172, 0.7573], ["La", 0.7288, 0.4869, 0.6479], ["La", 0.0047, 0.1908, 0.7259], ["O", 0.2088, 0.3323, 0.6204], ["O", 0.5234, 0.7745, 0.8433], ["La", 0.7302, 0.7972, 0.7091], ["La", 0.0138, 0.7331, 0.7896], ["O", 0.6774, 0.2017, 0.9026], ["La", 0.8084, 0.9639, 0.7875], ["O", 0.1984, 0.8529, 0.823], ["Si", 0.2146, 0.0915, 0.7402], ["O", 0.2864, 0.7113, 0.6787], ["N", 0.3937, 0.5432, 0.8789], ["O", 0.6481, 0.3045, 0.6189], ["O", 0.9153, 0.216, 0.7729], ["La", 0.7377, 0.0729, 0.6464], ["O", 0.1283, 0.8328, 0.9618], ["Si", 0.6415, 0.6113, 0.9487], ["N", 0.6768, 0.7795, 0.9586], ["Si", 0.8233, 0.8269, 0.6295], ["O", 0.4697, 0.5363, 0.9421], ["N", 0.5059, 0.4866, 0.621], ["O", 0.2963, 0.4656, 0.823], ["Si", 0.8411, 0.3057, 0.7615], ["N", 0.8769, 0.3351, 0.7269], ["O", 0.1152, 0.3387, 0.8623], ["La", 0.9967, 0.3245, 0.8171], ["N", 0.7003, 0.6925, 0.8611], ["O", 0.2063, 0.9318, 0.6587], ["O", 0.8322, 0.6924, 0.6165], ["O", 0.4659, 0.9369, 0.812], ["N", 0.4025, 0.0275, 0.8604], ["La", 0.1033, 0.1038, 0.6617], ["N", 0.9594, 0.9831, 0.6211], ["La", 0.3011, 0.3345, 0.9234], ["La", 0.1339, 0.5609, 0.7334], ["O", 0.1953, 0.4098, 0.7186], ["O", 0.2018, 0.5961, 0.8477], ["O", 0.376, 0.1357, 0.7303], ["O", 0.879, 0.6187, 0.8402], ["O", 0.4915, 0.992, 0.6196], ["La", 0.1846, 0.8705, 0.7051], ["N", 0.8995, 0.8475, 0.8152], ["O", 0.8069, 0.0645, 0.8266], ["O", 0.253, 0.1606, 0.8553], ["O", 0.8163, 0.3091, 0.8433], ["N", 0.6804, 0.5745, 0.8047], ["La", 0.4463, 0.1231, 0.6507], ["O", 0.1685, 0.9426, 0.7575], ["N", 0.6661, 0.5123, 0.9748], ["O", 0.075, 0.3328, 0.921], ["N", 0.7454, 0.6217, 0.9219], ["La", 0.4076, 0.984, 0.7647], ["La", 0.7051, 0.4898, 0.8795], ["La", 0.9114, 0.3047, 0.8885], ["O", 0.6615, 0.5141, 0.6927], ["La", 0.6594, 0.1062, 0.7129], ["O", 0.5852, 0.7284, 0.7767], ["La", 0.7743, 0.4948, 0.7294], ["La", 0.4051, 0.412, 0.713], ["Si", 0.3594, 0.9833, 0.8269], ["La", 0.6354, 0.0115, 0.8609], ["La", 0.2548, 0.9745, 0.9244]]}, "structure_after_r2scan": {"lattice_angstrom": [[9.567, 5.524, 0.0], [-9.567, 5.524, 0.0], [0.0, 0.0, 48.318]], "sites_fractional": [["Ga", 0.9957, 0.5067, 0.5851], ["Ga", 0.166, 0.8366, 0.5716], ["Ga", 0.0016, 0.0061, 0.5834], ["Ga", 0.1753, 0.3363, 0.5833], ["Ga", 0.3388, 0.6644, 0.5804], ["Ga", 0.3338, 0.1717, 0.5788], ["Ga", 0.5053, 0.5022, 0.582], ["Ga", 0.6661, 0.8345, 0.5792], ["Ga", 0.4939, 0.9946, 0.5824], ["Ga", 0.6607, 0.3291, 0.5816], ["Ga", 0.8317, 0.6692, 0.5808], ["Ga", 0.8344, 0.1689, 0.5736], ["N", 0.1674, 0.6672, 0.5681], ["N", 0.3341, 0.004, 0.5664], ["N", 0.1636, 0.1672, 0.5672], ["N", 0.3353, 0.499, 0.5669], ["N", 0.5005, 0.8346, 0.5669], ["N", 0.5018, 0.3344, 0.5661], ["N", 0.6679, 0.6694, 0.5666], ["N", 0.8342, 0.002, 0.5663], ["N", 0.6629, 0.162, 0.5674], ["N", 0.8302, 0.5003, 0.5685], ["N", 0.9984, 0.8363, 0.567], ["N", 0.0043, 0.3405, 0.5705], ["Ga", 0.1669, 0.6641, 0.5268], ["Ga", 0.336, 0.0031, 0.5259], ["Ga", 0.1657, 0.1668, 0.5274], ["Ga", 0.3343, 0.4992, 0.5274], ["Ga", 0.5002, 0.8336, 0.5271], ["Ga", 0.5008, 0.3347, 0.5268], ["Ga", 0.6657, 0.6657, 0.5269], ["Ga", 0.8335, 0.9986, 0.5262], ["Ga", 0.6642, 0.1662, 0.5267], ["Ga", 0.8326, 0.4999, 0.528], ["Ga", 0.9969, 0.8337, 0.5263], ["Ga", 0.0038, 0.3369, 0.5276], ["N", 0.0, 0.5, 0.5137], ["N", 0.1667, 0.8333, 0.5137], ["N", 0.0, 0.0, 0.5137], ["N", 0.1667, 0.3333, 0.5137], ["N", 0.3333, 0.6667, 0.5137], ["N", 0.3333, 0.1667, 0.5137], ["N", 0.5, 0.5, 0.5137], ["N", 0.6667, 0.8333, 0.5137], ["N", 0.5, 0.0, 0.5137], ["N", 0.6667, 0.3333, 0.5137], ["N", 0.8333, 0.6667, 0.5137], ["N", 0.8333, 0.1667, 0.5137], ["Ga", 0.0, 0.5, 0.4732], ["Ga", 0.1667, 0.8333, 0.4732], ["Ga", 0.0, 0.0, 0.4732], ["Ga", 0.1667, 0.3333, 0.4732], ["Ga", 0.3333, 0.6667, 0.4732], ["Ga", 0.3333, 0.1667, 0.4732], ["Ga", 0.5, 0.5, 0.4732], ["Ga", 0.6667, 0.8333, 0.4732], ["Ga", 0.5, 0.0, 0.4732], ["Ga", 0.6667, 0.3333, 0.4732], ["Ga", 0.8333, 0.6667, 0.4732], ["Ga", 0.8333, 0.1667, 0.4732], ["N", 0.1667, 0.6667, 0.4599], ["N", 0.3333, 1.0, 0.4599], ["N", 0.1667, 0.1667, 0.4599], ["N", 0.3333, 0.5, 0.4599], ["N", 0.5, 0.8333, 0.4599], ["N", 0.5, 0.3333, 0.4599], ["N", 0.6667, 0.6667, 0.4599], ["N", 0.8333, 1.0, 0.4599], ["N", 0.6667, 0.1667, 0.4599], ["N", 0.8333, 0.5, 0.4599], ["N", 0.0, 0.8333, 0.4599], ["N", 1.0, 0.3333, 0.4599], ["Ga", 0.1667, 0.6667, 0.4194], ["Ga", 0.3333, 1.0, 0.4194], ["Ga", 0.1667, 0.1667, 0.4194], ["Ga", 0.3333, 0.5, 0.4194], ["Ga", 0.5, 0.8333, 0.4194], ["Ga", 0.5, 0.3333, 0.4194], ["Ga", 0.6667, 0.6667, 0.4194], ["Ga", 0.8333, 1.0, 0.4194], ["Ga", 0.6667, 0.1667, 0.4194], ["Ga", 0.8333, 0.5, 0.4194], ["Ga", 0.0, 0.8333, 0.4194], ["Ga", 1.0, 0.3333, 0.4194], ["N", 0.0, 0.5, 0.4062], ["N", 0.1667, 0.8333, 0.4062], ["N", 0.0, 0.0, 0.4062], ["N", 0.1667, 0.3333, 0.4062], ["N", 0.3333, 0.6667, 0.4062], ["N", 0.3333, 0.1667, 0.4062], ["N", 0.5, 0.5, 0.4062], ["N", 0.6667, 0.8333, 0.4062], ["N", 0.5, 0.0, 0.4062], ["N", 0.6667, 0.3333, 0.4062], ["N", 0.8333, 0.6667, 0.4062], ["N", 0.8333, 0.1667, 0.4062], ["Ga", 0.0, 0.5, 0.3657], ["Ga", 0.1667, 0.8333, 0.3657], ["Ga", 0.0, 0.0, 0.3657], ["Ga", 0.1667, 0.3333, 0.3657], ["Ga", 0.3333, 0.6667, 0.3657], ["Ga", 0.3333, 0.1667, 0.3657], ["Ga", 0.5, 0.5, 0.3657], ["Ga", 0.6667, 0.8333, 0.3657], ["Ga", 0.5, 0.0, 0.3657], ["Ga", 0.6667, 0.3333, 0.3657], ["Ga", 0.8333, 0.6667, 0.3657], ["Ga", 0.8333, 0.1667, 0.3657], ["N", 0.1667, 0.6667, 0.3524], ["N", 0.3333, 1.0, 0.3524], ["N", 0.1667, 0.1667, 0.3524], ["N", 0.3333, 0.5, 0.3524], ["N", 0.5, 0.8333, 0.3524], ["N", 0.5, 0.3333, 0.3524], ["N", 0.6667, 0.6667, 0.3524], ["N", 0.8333, 1.0, 0.3524], ["N", 0.6667, 0.1667, 0.3524], ["N", 0.8333, 0.5, 0.3524], ["N", 0.0, 0.8333, 0.3524], ["N", 1.0, 0.3333, 0.3524], ["H", 0.3333, 1.0, 0.3313], ["H", 0.1667, 0.1667, 0.3313], ["H", 0.3333, 0.5, 0.3313], ["H", 0.5, 0.8333, 0.3313], ["H", 0.6667, 0.6667, 0.3313], ["H", 0.6667, 0.1667, 0.3313], ["H", 0.8333, 0.5, 0.3313], ["H", 0.0, 0.8333, 0.3313], ["H", 1.0, 0.3333, 0.3313], ["Ga", 0.0032, 0.4947, 0.9995], ["Ga", 0.1638, 0.8344, 0.9989], ["Ga", 0.9976, 0.9973, 0.0055], ["Ga", 0.1697, 0.3316, 0.0039], ["Ga", 0.3352, 0.666, 0.0072], ["Ga", 0.3368, 0.1671, 0.9941], ["Ga", 0.5034, 0.4998, 0.9986], ["Ga", 0.6759, 0.8249, 0.9961], ["Ga", 0.4969, 0.9987, 0.9954], ["Ga", 0.6753, 0.3628, 0.0008], ["Ga", 0.8198, 0.6523, 0.0023], ["Ga", 0.8399, 0.1716, 0.9982], ["N", 0.1684, 0.6687, 0.0131], ["N", 0.3337, 0.9992, 0.0116], ["N", 0.169, 0.1615, 0.0131], ["N", 0.3374, 0.5004, 0.0146], ["N", 0.5072, 0.8361, 0.0106], ["N", 0.4951, 0.3315, 0.0133], ["N", 0.6611, 0.6643, 0.0158], ["N", 0.8302, 0.9998, 0.0123], ["N", 0.668, 0.1749, 0.0085], ["N", 0.8483, 0.5029, 0.0166], ["N", 0.9924, 0.8271, 0.0133], ["N", 0.0021, 0.3305, 0.0153], ["Ga", 0.1644, 0.6666, 0.0539], ["Ga", 0.3341, 0.0011, 0.052], ["Ga", 0.169, 0.1663, 0.0539], ["Ga", 0.3353, 0.4993, 0.0548], ["Ga", 0.5039, 0.8366, 0.0529], ["Ga", 0.4983, 0.3328, 0.0531], ["Ga", 0.665, 0.6662, 0.0544], ["Ga", 0.8312, 0.9999, 0.0534], ["Ga", 0.6668, 0.1686, 0.0516], ["Ga", 0.835, 0.4999, 0.0552], ["Ga", 0.9987, 0.8309, 0.054], ["Ga", 0.9992, 0.3332, 0.0543], ["N", 0.0, 0.5, 0.067], ["N", 0.1667, 0.8333, 0.067], ["N", 0.0, 0.0, 0.067], ["N", 0.1667, 0.3333, 0.067], ["N", 0.3333, 0.6667, 0.067], ["N", 0.3333, 0.1667, 0.067], ["N", 0.5, 0.5, 0.067], ["N", 0.6667, 0.8333, 0.067], ["N", 0.5, 0.0, 0.067], ["N", 0.6667, 0.3333, 0.067], ["N", 0.8333, 0.6667, 0.067], ["N", 0.8333, 0.1667, 0.067], ["Ga", 0.0, 0.5, 0.1075], ["Ga", 0.1667, 0.8333, 0.1075], ["Ga", 0.0, 0.0, 0.1075], ["Ga", 0.1667, 0.3333, 0.1075], ["Ga", 0.3333, 0.6667, 0.1075], ["Ga", 0.3333, 0.1667, 0.1075], ["Ga", 0.5, 0.5, 0.1075], ["Ga", 0.6667, 0.8333, 0.1075], ["Ga", 0.5, 0.0, 0.1075], ["Ga", 0.6667, 0.3333, 0.1075], ["Ga", 0.8333, 0.6667, 0.1075], ["Ga", 0.8333, 0.1667, 0.1075], ["N", 0.1667, 0.6667, 0.1208], ["N", 0.3333, 1.0, 0.1208], ["N", 0.1667, 0.1667, 0.1208], ["N", 0.3333, 0.5, 0.1208], ["N", 0.5, 0.8333, 0.1208], ["N", 0.5, 0.3333, 0.1208], ["N", 0.6667, 0.6667, 0.1208], ["N", 0.8333, 1.0, 0.1208], ["N", 0.6667, 0.1667, 0.1208], ["N", 0.8333, 0.5, 0.1208], ["N", 0.0, 0.8333, 0.1208], ["N", 1.0, 0.3333, 0.1208], ["Ga", 0.1667, 0.6667, 0.1613], ["Ga", 0.3333, 1.0, 0.1613], ["Ga", 0.1667, 0.1667, 0.1613], ["Ga", 0.3333, 0.5, 0.1613], ["Ga", 0.5, 0.8333, 0.1613], ["Ga", 0.5, 0.3333, 0.1613], ["Ga", 0.6667, 0.6667, 0.1613], ["Ga", 0.8333, 1.0, 0.1613], ["Ga", 0.6667, 0.1667, 0.1613], ["Ga", 0.8333, 0.5, 0.1613], ["Ga", 0.0, 0.8333, 0.1613], ["Ga", 1.0, 0.3333, 0.1613], ["N", 0.0, 0.5, 0.1745], ["N", 0.1667, 0.8333, 0.1745], ["N", 0.0, 0.0, 0.1745], ["N", 0.1667, 0.3333, 0.1745], ["N", 0.3333, 0.6667, 0.1745], ["N", 0.3333, 0.1667, 0.1745], ["N", 0.5, 0.5, 0.1745], ["N", 0.6667, 0.8333, 0.1745], ["N", 0.5, 0.0, 0.1745], ["N", 0.6667, 0.3333, 0.1745], ["N", 0.8333, 0.6667, 0.1745], ["N", 0.8333, 0.1667, 0.1745], ["Ga", 0.0, 0.5, 0.215], ["Ga", 0.1667, 0.8333, 0.215], ["Ga", 0.0, 0.0, 0.215], ["Ga", 0.1667, 0.3333, 0.215], ["Ga", 0.3333, 0.6667, 0.215], ["Ga", 0.3333, 0.1667, 0.215], ["Ga", 0.5, 0.5, 0.215], ["Ga", 0.6667, 0.8333, 0.215], ["Ga", 0.5, 0.0, 0.215], ["Ga", 0.6667, 0.3333, 0.215], ["Ga", 0.8333, 0.6667, 0.215], ["Ga", 0.8333, 0.1667, 0.215], ["N", 0.1667, 0.6667, 0.2283], ["N", 0.3333, 1.0, 0.2283], ["N", 0.1667, 0.1667, 0.2283], ["N", 0.3333, 0.5, 0.2283], ["N", 0.5, 0.8333, 0.2283], ["N", 0.5, 0.3333, 0.2283], ["N", 0.6667, 0.6667, 0.2283], ["N", 0.8333, 1.0, 0.2283], ["N", 0.6667, 0.1667, 0.2283], ["N", 0.8333, 0.5, 0.2283], ["N", 0.0, 0.8333, 0.2283], ["N", 1.0, 0.3333, 0.2283], ["H", 0.3333, 1.0, 0.2494], ["H", 0.1667, 0.1667, 0.2494], ["H", 0.3333, 0.5, 0.2494], ["H", 0.5, 0.8333, 0.2494], ["H", 0.6667, 0.6667, 0.2494], ["H", 0.6667, 0.1667, 0.2494], ["H", 0.8333, 0.5, 0.2494], ["H", 0.0, 0.8333, 0.2494], ["H", 1.0, 0.3333, 0.2494], ["O", 0.9945, 0.5508, 0.6214], ["N", 0.1486, 0.0881, 0.713], ["O", 0.9383, 0.1467, 0.6771], ["O", 0.6837, 0.8384, 0.6174], ["O", 0.5948, 0.5305, 0.7487], ["N", 0.5747, 0.8082, 0.8996], ["Si", 0.4411, 0.7943, 0.6979], ["La", 0.8054, 0.859, 0.9116], ["N", 0.5814, 0.9314, 0.6804], ["La", 0.501, 0.6625, 0.6503], ["O", 0.2557, 0.7144, 0.7792], ["N", 0.3539, 0.1868, 0.9558], ["La", 0.9484, 0.6308, 0.9378], ["O", 0.3412, 0.1928, 0.6164], ["N", 0.0065, 0.4736, 0.9611], ["N", 0.9093, 0.4769, 0.7789], ["O", 0.6782, 0.2069, 0.7696], ["La", 0.5879, 0.2208, 0.9384], ["O", 0.3804, 0.0934, 0.8068], ["La", 0.322, 0.2713, 0.8106], ["Si", 0.5369, 0.6854, 0.8735], ["O", 0.854, 0.059, 0.8851], ["O", 0.7779, 0.0145, 0.7337], ["La", 0.4187, 0.7492, 0.9318], ["Si", 0.7721, 0.6957, 0.8312], ["La", 0.0062, 0.0447, 0.8515], ["O", 0.1761, 0.3493, 0.9666], ["Si", 0.2532, 0.4712, 0.8595], ["O", 0.7917, 0.8239, 0.663], ["N", 0.5246, 0.3154, 0.8474], ["La", 0.2126, 0.7491, 0.637], ["O", 0.4214, 0.2204, 0.901], ["N", 0.4909, 0.6682, 0.7005], ["Si", 0.6753, 0.6513, 0.7726], ["O", 0.486, 0.9822, 0.9568], ["O", 0.0332, 0.6719, 0.7178], ["O", 0.6814, 0.2359, 0.6717], ["N", 0.387, 0.8482, 0.7257], ["O", 0.3435, 0.6645, 0.6177], ["Si", 0.3636, 0.3437, 0.6311], ["La", 0.6897, 0.3645, 0.8116], ["La", 0.4254, 0.6941, 0.8051], ["N", 0.3628, 0.3124, 0.6651], ["Si", 0.0346, 0.3406, 0.9526], ["O", 0.8944, 0.19, 0.9614], ["Si", 0.4072, 0.1803, 0.8668], ["O", 0.9286, 0.5314, 0.8961], ["La", 0.1077, 0.7195, 0.8698], ["O", 0.8353, 0.7398, 0.7579], ["O", 0.244, 0.767, 0.9123], ["O", 0.0287, 0.8558, 0.9038], ["O", 0.0835, 0.1671, 0.8095], ["O", 0.2992, 0.2519, 0.7591], ["La", 0.7574, 0.4808, 0.6486], ["La", 0.011, 0.2113, 0.7238], ["O", 0.2135, 0.3333, 0.6203], ["O", 0.4981, 0.7604, 0.8482], ["La", 0.7256, 0.813, 0.7129], ["La", 0.0162, 0.7423, 0.7919], ["O", 0.6857, 0.216, 0.9011], ["La", 0.8464, 0.994, 0.7869], ["O", 0.1957, 0.8448, 0.8267], ["Si", 0.258, 0.1155, 0.7406], ["O", 0.3015, 0.723, 0.6761], ["N", 0.3875, 0.5281, 0.8829], ["O", 0.6557, 0.2946, 0.6182], ["O", 0.9422, 0.2467, 0.7717], ["La", 0.7525, 0.0772, 0.6512], ["O", 0.1255, 0.8297, 0.9625], ["Si", 0.6515, 0.6071, 0.952], ["N", 0.7139, 0.782, 0.9606], ["Si", 0.8292, 0.8415, 0.6304], ["O", 0.4766, 0.5285, 0.96], ["N", 0.5111, 0.4885, 0.6201], ["O", 0.2978, 0.47, 0.826], ["Si", 0.8476, 0.3194, 0.7619], ["N", 0.8626, 0.3363, 0.7268], ["O", 0.1192, 0.3115, 0.8633], ["La", 0.0129, 0.3427, 0.8168], ["N", 0.691, 0.6933, 0.8625], ["O", 0.2208, 0.9472, 0.6589], ["O", 0.8303, 0.7004, 0.6187], ["O", 0.4672, 0.9267, 0.8156], ["N", 0.4051, 0.0228, 0.8631], ["La", 0.12, 0.1104, 0.662], ["N", 0.9681, 0.9933, 0.6209], ["La", 0.3173, 0.3493, 0.9251], ["La", 0.1689, 0.5889, 0.7392], ["O", 0.2153, 0.4248, 0.7243], ["O", 0.169, 0.5591, 0.8558], ["O", 0.4086, 0.1314, 0.7271], ["O", 0.8628, 0.6124, 0.8395], ["O", 0.4494, 0.97, 0.6187], ["La", 0.2023, 0.8872, 0.7059], ["N", 0.8981, 0.8507, 0.8175], ["O", 0.812, 0.0737, 0.8264], ["O", 0.2493, 0.1457, 0.8571], ["O", 0.832, 0.3281, 0.8427], ["N", 0.6639, 0.5843, 0.8046], ["La", 0.4604, 0.133, 0.6511], ["O", 0.1988, 0.9635, 0.7578], ["N", 0.7099, 0.5171, 0.9735], ["O", 0.0862, 0.3403, 0.9211], ["N", 0.7015, 0.5911, 0.9204], ["La", 0.416, 0.9719, 0.7687], ["La", 0.6969, 0.4783, 0.8786], ["La", 0.9219, 0.312, 0.8875], ["O", 0.6946, 0.5318, 0.6886], ["La", 0.6425, 0.1244, 0.7165], ["O", 0.6195, 0.7653, 0.7726], ["La", 0.8051, 0.5257, 0.7285], ["La", 0.4145, 0.4189, 0.7138], ["Si", 0.3581, 0.973, 0.8297], ["La", 0.634, 0.0077, 0.8609], ["La", 0.2462, 0.9724, 0.9247]]}, "definitions": "The barrier for holes is the channel's valence edge less the insulator's, and that for electrons is the insulator's conduction edge less the channel's. By our own rule, the glass's valence edge passes over one filled level for every 20 anions, which in oxides usually puts it 0.2 to 0.7 eV under the highest, and with nitrogen can put it further. Its conduction edge passes over up to as many empty levels that are spread over fewer than ten atoms.", "run_times": ["r²SCAN and HSE06 on the channel's crystal (4 atoms): 11 s on 16 vCPUs (Intel Xeon).", "melt, quench and vibrations of the glass with PET-MAD, 6 runs (97 atoms): 1,858 to 2,041 s each on 4 vCPUs (AMD EPYC).", "r²SCAN relaxation of the glass in the DFT code, 6 runs (97 atoms): 302 to 927 s each on 16 vCPUs (Intel Xeon).", "levels of the glass in the DFT code, once with HSE06 and twice with dielectric-dependent PBE0, 6 runs (97 atoms): 361 to 512 s each on 16 vCPUs (Intel Xeon).", "melt and quench of the insulator on the channel with PET-MAD, 10 runs (283 atoms): 1,113 to 5,206 s each on 16 vCPUs (AMD EPYC).", "r²SCAN relaxation of the stack in the DFT code, 10 runs (373 atoms): 660 to 1,631 s each on 16 vCPUs (Intel Xeon)."]}